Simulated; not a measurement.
{"formula": "Y2CoGaC", "space_group": "P4/mmm", "property": "optical response and colour of a metal", "method": {"name": "r²SCAN", "program": "dft", "known_error": "In our tests on 21 metals, its reflectance near 633 nm missed the measured one by 4 percentage points in the median, but by 19 to 28 in copper, TiN and AuAl₂, and in an earlier test by 38 in VN."}, "notes": ["The spectrum is that of independent particles, without local fields or spin–orbit coupling. The free electrons' damping isn't calculated, but taken as 0.1 eV. The transitions between bands are smeared by 0.1 eV, and their lifetimes, which would smooth peaks and dips, are left out.", "A reflectance is a flat surface's at normal incidence, and the colour is that of its mirror reflection in daylight. They and ε are means over polarisations. The film is free-standing and has that mean ε, and the sunlight is AM1.5G. The sphere is far smaller than the wavelength, and a value for a range is a mean over photon energy.", "These are the figures of the magnetic order that is given, and can change much with that order. The plasma energy and colour can be far off if the moments are false.", "The lowest plasmon is taken as the first energy at which ε₁ rises through zero with an ε₂ under 2, or under 5 if that zero is sharp. The strongest peak of energy loss can lie far higher. Over 8 eV ε₁ often grazes zero, so the plasmon can be many eV wide, and another zero could have counted. Its energy hasn't been tested against measurement.", "The remaining notes are on the crystal's structure and ground state.", "r²SCAN puts the magnetic metals Cr, Fe and Co too low in energy beside many of their compounds, so one that has been made can seem unstable, most of all where that element is among its competing phases.", "r²SCAN can give a metal moments that are too large, or that the real one lacks, and can choose the wrong order."], "values": {"unscreened_plasma_energy_of_free_electrons_eV": 2.83, "least_unscreened_plasma_energy_over_polarisations_eV": 2.49, "polarisation_of_plasmon_and_onset": "across c", "lowest_plasmon_eV": 14.57, "interband_onset_eV": null, "reflectance_percent": {"450 nm": 52, "550 nm": 53, "633 nm": 52, "650 nm": 52}, "permittivity_at_633_nm": {"ε1": -0.63, "ε2": 20}, "interband_ε2": {"0.5 eV": 71, "0.75 eV": 49, "1 eV": 23, "1.25 eV": 26, "1.5 eV": 20, "2 eV": 20, "3 eV": 11, "5 eV": 5.2}, "plasmonic_quality_−ε1/ε2_at_633_nm": 0.03, "colour_CIELAB": {"L*": 77, "a*": -1, "b*": 1, "C*": 2}, "sunlight_absorbed_by_an_opaque_piece_percent": 44, "daylight_through_a_10_nm_film_percent": 26, "width_of_hyperbolic_range_eV": 0.0, "absorption_of_a_small_sphere_in_water_um2_per_um3": {"400 to 700 nm": 17, "700 to 1350 nm": 6.8}, "mean_interband_ε2_from_800_to_2500_nm": 34}, "structure": {"cell": {"a": 5.011, "c": 3.652}, "sites": [["Y", "2e", 0, 0.5, 0.5], ["Co", "1a", 0, 0, 0], ["Ga", "1c", 0.5, 0.5, 0], ["C", "1b", 0, 0, 0.5]], "relaxed_in": "r²SCAN", "starting_structure": "a calculated one from the Alexandria database"}, "ground_state": {"method": "r²SCAN", "program": "dft", "energy_above_hull_meV_per_atom": 60, "magnetic_order": "antiferromagnetic"}, "notes_on_the_results": {"notes": ["The free electrons' plasma energy is 2.83 eV (3.0 across c and 2.5 along c). The plasmon is given for light polarised across c, where the crystal conducts best. That polarisation's ε₁ first rises through zero at 1.27 eV, but with an ε₂ of 17 that is too damped to count as a plasmon. The lowest zero that is sharp, or has little loss, is the plasmon at 14.57 eV.", "For light polarised across c, the ε₂ of the transitions between bands is already over 1 at 0.3 eV, the lowest energy that is looked at, so no onset is given. A clear window, in which it stays under 1 just above the plasmon, is looked for only where the plasmon lies under 5 eV.", "At 633 nm, by axis, ε is 1.6 + 14i across c and −5.1 + 33i along c. Depending on the polarisation, it reflects 45% across c and 64% along c, a contrast of 19 points.", "The absorption of a small sphere of it in water has no strong, clear peak between 0.5 and 5 eV, but rises to 86 μm² per μm³ by 5 eV. The sphere's plasmon needs ε₁ near −3.5 and a small ε₂.", "From 1.88 eV to 2.67 eV, ε₁ is negative for one polarisation and positive for another, and that is the widest of several such stretches. But to count as hyperbolic it has to be larger in size than ε₂ in both, and no such range is 0.05 eV wide. Within that stretch it comes nearest at 2.12 eV, where ε is 2.5 + 14i across c and −11 + 27i along c."]}, "run_times": {"this_property": ["r²SCAN single point with independent-particle optics (10 atoms, 512 k-points, 141 bands, k·p interpolation between the k-points, spin-polarised): 74 s on 16 vCPUs (AMD EPYC)."]}}